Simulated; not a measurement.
{"formula": "CaMg2Cu2Sn2", "space_group": "R-3m", "property": "orbital make-up of the electronic states", "method": {"name": "r²SCAN, with Löwdin's projections of the states", "program": "our DFT code", "known_error": "In our tests on 61 crystals, our DFT code and VASP agreed within 0.05 eV on a centre and 1 point on a share nine times in ten, but another choice of orbitals often changes a share by 10 to 60% of itself, and typically moves a centre by 0.1 eV, or by 0.3 for an early metal's d and 0.7 for a metal's p."}, "notes": ["Our DFT code projects the states on free atoms' orbitals, made orthogonal by Löwdin's method, and our own script averages over energy, so counts and shares are approximate.", "A shell's centre is the mean energy of the middle 80% of its filled states, over all its element's atoms, and its marks are the means around their 10% and 90% points. Its count includes its share of the bonds, so a formally empty shell has one too.", "Energies are from the Fermi level, and states are counted down to −12 eV, or −17 for Sn 5s and Sn 5p. A shell may have gaps between its marks, so its centre is a mean and needn't be a level. Weight in a distant band can pull a mark far out, and the centre too.", "Densities of states are of both spins, and are converged to about 5%, except beside narrow peaks and in dips. Those at the Fermi level are averaged over about 0.1 eV, so beside a steep edge they take in its tail.", "The rest of the states lies in shells that aren't named, such as most elements' outer s, or in no orbital, as between the atoms. Most metals' empty p shells aren't projected on, so their neighbours' counts and shares take in part of that weight.", "The empty d shell of Ca is projected on for the shares, and not for the counts.", "The d shell of Ca is wide enough to take in part of the neighbours' states, so its weight at the Fermi level can be too high.", "These states are calculated without spin–orbit coupling, which would split Sn 5p."], "values": {"filled_shells": {"Cu 3d": {"electrons_per_atom": 9.8, "centre_eV": -3.24, "lower_mark_eV": -3.9, "upper_mark_eV": -2.5}, "Sn 5s": {"electrons_per_atom": 1.6, "centre_eV": -7.84, "lower_mark_eV": -9.2, "upper_mark_eV": -3.4}, "Sn 5p": {"electrons_per_atom": 4.1, "centre_eV": -2.68, "lower_mark_eV": -5.0, "upper_mark_eV": -0.9}}, "states_at_the_fermi_level_per_eV_per_atom": 0.21, "mean_states_per_eV_per_atom_in_ranges_from_the_fermi_level": {"−1.5 to 0 eV": 0.37, "−0.3 to 0 eV": 0.23, "0 to 0.3 eV": 0.2, "0 to 1.5 eV": 0.23}, "shares_at_the_fermi_level_percent": {"Sn 5p": 36, "Ca 3d": 22, "Cu 3d": 7, "Sn 5s": 1, "the rest": 34}, "states_at_the_fermi_level_per_eV_per_atom_of_its_element": {"Ca 3d": 0.31, "Cu 3d": 0.052, "Sn 5s": 0.007, "Sn 5p": 0.26}}, "structure": {"cell": {"a": 4.483, "c": 25.717}, "sites": [["Ca", "3a", 0, 0, 0], ["Mg", "6c", 0, 0, 0.1354], ["Cu", "6c", 0, 0, 0.4286], ["Sn", "6c", 0, 0, 0.2543]], "relaxed_in": "r²SCAN", "starting_structure": "a calculated one from the Alexandria database"}, "ground_state": {"method": "r²SCAN", "program": "our DFT code", "energy_above_hull_meV_per_atom": 58, "magnetic_order": "none"}, "notes_on_the_results": {"notes": ["Within 1.5 eV of the Fermi level the density of states, per eV and atom and averaged over about 0.1 eV, is highest (0.79) at −1.30 eV. Within 1.5 eV of the Fermi level it is lowest (0.16) at −0.55 eV."]}, "run_times": {"this_property": ["Our DFT code, r²SCAN single point with density of states, 2 runs (7 atoms, 9×9×9 k-mesh, 17×17×17 k-mesh for the density of states): 22 to 23 s each on 16 vCPUs (AMD EPYC).", "Of these, the runs added for the analysis of the shells (methods run: r²SCAN) used 5.9 vCPU-minutes.", "Of these, the runs added for the analysis of the Fermi level (methods run: r²SCAN) used 6.1 vCPU-minutes.", "A calculation may also rest on runs that weren't added for it."]}}